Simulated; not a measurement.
{"formula": "Sn3F8", "space_group": "P2_1/c", "property": "point defect", "of": {"defect": "Cl on F's site", "site": ["F", "4e", 0.3052, 0.0408, 0.1441]}, "method": {"name": "r²SCAN+rVV10 supercell at one k-point, searched from several starting structures in PBEsol, relaxed in VASP, given its energies by single points in our DFT code, corrected for its size, and set against HSE06's band edges", "program": "VASP 6.6.1 for the supercells' structures, with our DFT code for their energies, our DFT code for the band edges and the permittivity, and pydefect 0.10.1 for the correction", "known_error": "This sort of defect wasn't checked systematically, but donors' levels deeper than 0.1 eV were 0.4 eV from measured ones on average, and anion vacancies' 0.6 eV, and localised holes were up to 0.8 eV too deep; formation energies were 0.5 eV off for Schottky and Frenkel pairs, nearly all in halides, and a like calculation of neutral oxygen vacancies was 0.8 eV off. All those tests but the oxygen vacancies' had VASP's energies for the supercells, and not our DFT code's. The cells weren't relaxed again in our DFT code, which would usually change the energies only slightly. A capture's relaxation and emission peak are more sensitive to that."}, "notes": ["Charges from +2 to −2 were calculated, in a supercell of 88 atoms whose images lie 10.6 Å apart. There, at one mean-value k-point, away from Γ, VASP relaxed 19 defect structures with PBEsol, and then, with r²SCAN+rVV10, the best at each charge that the defect held. A relaxation stops, often at its first step in the second functional, once it is predicted to gain under 4 meV more in the first or 8 meV in the second, and that gain is counted. One that runs out of steps may have up to 50 meV left. The size correction (after Kumagai and Oba) uses a static permittivity of 7 to 25 by axis. Of three sites it is on the one that is lowest at a charge of 0, by 0.06 and 0.26 eV in PBEsol. Its other charges were started only there, and on another site its levels may differ. Of the four sites that F has, only three were calculated.", "An electron that might trap itself beside it wasn't sought. Only the nearest neighbours are listed, so longer bonds may be left out. HSE06 often makes so wide a gap too narrow, by a few tenths of an eV or, in the widest, by over 2 eV, so levels may lie further from one edge or both than is given, and one just inside the true gap may be missed. The edges' error also passes into the formation energies of charged states, and of those with a shallow or localised carrier.", "The remaining notes are on the crystal's structure and ground state.", "The gap of a halide in r²SCAN+rVV10 is typically 25 to 35% too narrow, by our tests."], "caution": "Some of these results are doubtful; see the notes after them.", "values": {"host_band_gap_eV": 4.5, "stable_charges": [2, 1, 0], "further_charges_may_be_stable": true, "transition_levels": [{"charges": "+2/+1", "above_valence_band_eV": null, "below_conduction_band_eV": null}, {"charges": "+1/0", "above_valence_band_eV": 1.34, "below_conduction_band_eV": 3.16, "kind": "hole localised at the defect"}], "formation_energy_with_fermi_level_at_valence_band_top_eV": {"+2": -1.57, "+1": -0.88, "0": 0.46}, "formation_energy_with_fermi_level_in_mid_gap_eV": 0.46, "growth_for_these_energies": {"favours_the_defect": "most", "chemical_potentials_from_elements_at_0_K_eV": {"Cl": -1.2, "F": -3.13}, "in_equilibrium_with": ["Cl₂ gas at 1000 K and 1 bar", "solid SnCl₂ from the Materials Project"]}, "unpaired_electrons": {"+2": 0, "+1": 1, "0": 0}, "capture_of_a_carrier": {"charge_before": 1, "captures": "electron", "zero_phonon_line_eV": 3.16, "relaxation_energy_eV": 1.27, "mean_phonon_energy_meV": 48, "huang_rhys_factor": 26.6, "classical_barrier_to_nonradiative_capture_eV": 0.7, "emission_peak_if_radiative_eV": 1.89, "emission_width_at_300_K_eV": 0.68}}, "structure": {"cell": {"a": 5.044, "b": 5.278, "c": 13.371, "beta": 112.07}, "sites": [["Sn", "2a", 0, 0, 0], ["Sn", "4e", 0.3165, 0.0501, 0.3326], ["F", "4e", 0.086, 0.1115, 0.753], ["F", "4e", 0.1114, 0.1813, 0.4458], ["F", "4e", 0.2696, 0.6917, 0.4551], ["F", "4e", 0.3052, 0.0408, 0.1441]], "relaxed_in": "r²SCAN+rVV10", "starting_structure": "a calculated one from the Materials Project"}, "ground_state": {"method": "r²SCAN+rVV10", "program": "our DFT code", "energy_above_hull_meV_per_atom": 0, "magnetic_order": "none"}, "notes_on_the_results": {"notes": ["Aligned by the mean electrostatic potential, HSE06's valence-band top lies 0.39 eV below r²SCAN+rVV10's, and its conduction-band bottom 0.37 eV above r²SCAN+rVV10's, whose gap is 3.75 eV with the supercell's settings. These values leave out spin–orbit coupling, which hardly changes the ground state's gap. Unless it is said below, a deep level stays put while those edges move, so its depth changes by that edge's shift.", "The formation energies and levels are from single points in our DFT code with r²SCAN+rVV10, at the same k-point, on the structures that VASP relaxed: the perfect cell's and the defect's at charges of +2, +1, 0, −1 and −2, and also as the trapped hole distorts it. The elements' energies are our DFT code's too, as the chemical potentials are. The structures, the spins, the orbitals that decide which states count and the relaxation that follows a capture are VASP's. So are r²SCAN's own gap and band edges above, and the energy by which the perfect crystal traps a carrier, which therefore compares only roughly with the energies here.", "The level (+2/+1) isn't settled, since if the localised hole comes out too deep, it comes out too near the valence band. The crossing (+2/0) doesn't depend on that, and lies 1.02 eV above the valence-band top. At the level (+1/0) the hole is localised on a single Sn (one with 1 Cl and 4 F neighbours). Its energy is taken from the orbital that it empties, in the distorted cell with that orbital filled, since r²SCAN would spread it out, and moves with the valence-band top from r²SCAN to HSE06.", "At a charge of 0, it has 2 Sn at 2.36 to 2.81 Å and 2 F at 2.84 to 2.87 Å, where F had 2 Sn at 1.98 to 2.50 Å and 2 F at 2.97 to 3.02 Å, and lies 0.3 Å off the site. At a charge of +2, it has 2 Sn at 2.47 to 2.54 Å and 3 F at 2.75 to 2.87 Å, where F had 1 Sn at 1.98 Å and 1 F at 2.81 Å, and lies 1.0 Å off the site, and one F atom has moved 1.1 Å towards the defect's site. At a charge of −2, it has 1 Sn at 2.36 Å and 1 F at 2.84 Å, where F had 1 Sn at 1.98 Å and 1 F at 3.02 Å, and lies 0.3 Å off the site. At a charge of +1 the defect has the localised hole. 53% of its orbital is on one Sn, with 12% on one Cl nearby. The Sn's 4 bonds to F, of 2.13 to 2.43 Å, shorten by between 0.13 and 0.18 Å, and its bond to Cl, of 2.81 Å, shortens by 0.17 Å. The Sn moves 0.21 Å relative to those neighbours.", "At a charge of +1 the defect can capture an electron from the conduction-band bottom, which frees 3.16 eV. The atoms then move, by 4.8 amu^½ Å in mass-weighted distance, and give 1.27 eV to phonons, so the emission peaks at 1.89 eV. Of that relaxation, 0.41 eV is the correction for the cell's size, mostly for the ions' polarisation beyond it. The motion and its forces are only those within the cell. By the forces that set off that motion, the phonons' mean energy is 48 meV, and so the Huang–Rhys factor is 27. That makes the band 0.58 eV wide at half its height in the cold, and 0.68 eV at 300 K. The two states' parabolas cross 0.70 eV up, which is the classical barrier to capture without light. Any error in HSE06's gap passes into these energies. Stiff modes rule the phonons' mean energy, so the Huang–Rhys factor is a lower bound. The electron is taken from its band's edge, though by this method it first traps itself in this crystal, by 1.23 eV, which would lower the zero-phonon line by as much. In our tests in GaN, this method's emission peaks were 0.15 to 0.9 eV too low.", "At a charge of −2, but for the move of the conduction-band bottom to HSE06's, electrons are bound hardly more deeply than in the perfect crystal, if at all, and may lie on the host. So that charge isn't counted. By this method a hole also traps itself in the perfect crystal, by 1.03 eV, so no more than the rest of its depth binds it to the defect. Whether a charge more negative than 0 is stable isn't known, since that turns on an energy that this method can't give.", "These numbers aren't settled, and are only for information. With the Fermi level at the valence-band top, the formation energy came out at 4.33 eV at a charge of −1 and 7.00 eV at −2. Counted from the valence-band top, the runs put the level (+2/+1) at 0.69 eV and the level (0/−2) at 3.27 eV.", "Cl₂ and F₂ are taken as no richer than at 1000 K and 1 bar, and all else is at 0 K. With the Fermi level less than 0.88 eV above the valence-band top its energy is below zero, so it would form until it had pushed the Fermi level back. The supercell's shape and volume were held, and the strain around this Cl reaches its images, so the formation energies may be too high or too low."]}, "run_times": {"this_property": ["Our DFT code, r²SCAN single point (22 atoms, 32 k-points): 10 s on 4 vCPUs (AMD EPYC).", "Our DFT code, r²SCAN single point (22 atoms, 120 k-points): 9 s on 16 vCPUs (AMD EPYC).", "Our DFT code, r²SCAN single point with band energies, 2 runs (22 atoms, 32 k-points): 7 s (bands at 31 k-points) and 12 s (bands at 90 k-points) on 16 vCPUs (AMD EPYC).", "Our DFT code, r²SCAN single point with band energies (22 atoms, 60 k-points, bands at 4 k-points): 14 s on 4 vCPUs (AMD EPYC 9R45).", "Our DFT code, HSE06 single point with band energies (22 atoms, 18 k-points, bands at 4 k-points): 97 s on 16 vCPUs (Intel Xeon).", "Our DFT code, r²SCAN DFPT Γ-point phonons, permittivity and Born charges with their ground state (22 atoms, 32 k-points, further k-points of its own for the field's response): 2.0 min on 4 vCPUs (Intel Xeon 6975P-C).", "pydefect, finite-size charge corrections, 27 runs: 2 to 5 s each on 4 vCPUs (AMD EPYC), summing to 80 s.", "Our DFT code, r²SCAN+rVV10 single point, 7 runs (88 atoms, 1 k-point): from 35 s to 67 s (spin-polarised, charged cell) on 4 vCPUs (Intel Xeon), summing to 5.4 min.", "Our DFT code, r²SCAN+rVV10 single point with band energies, 2 runs (22 atoms, 60 k-points): 28 s (bands at 14 k-points) and 59 s (bands at 4 k-points) on 4 vCPUs (Intel Xeon).", "Its runs, timed or not, include those on the perfect crystal, and any on an element, but not those behind its hull of competing phases."]}}